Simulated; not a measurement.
{"formula": "ScTiTaO6", "space_group": "P4_2nm", "property": "lattice thermal conductivity", "of": {"temperature_K": 300}, "method": {"name": "harmonic phonons by finite displacements in r²SCAN", "program": "Our DFT code for the forces and phonopy 4.13 for the interpolation, with our own scripts for the force constants and sums", "known_error": "In our tests of r²SCAN, 11 of 136 crystals with a measured structure had an imaginary mode, and in 7 crystals whose lowest mode was at 20i to 73i cm⁻¹, VASP's lay within 9 cm⁻¹ of it."}, "notes": ["The values leave out spin–orbit coupling.", "The remaining notes are on the crystal's structure and ground state.", "The gap in r²SCAN is typically 20 to 30% too narrow, by our tests."], "caution": "Some of these results are doubtful; see the notes after them.", "values": {"conductivity_W_per_m_K": null}, "structure": {"cell": {"a": 4.706, "c": 9.213}, "sites": [["Sc", "2a", 0, 0, 0], ["Ti", "2a", 0, 0, 0.3316], ["Ta", "2a", 0, 0, 0.666], ["O", "4c", 0.1869, 0.1869, 0.4964], ["O", "4c", 0.1999, 0.1999, 0.175], ["O", "4c", 0.2024, 0.2024, 0.8216]], "relaxed_in": "r²SCAN", "starting_structure": "a calculated one from the Alexandria database"}, "ground_state": {"method": "r²SCAN", "program": "our DFT code", "energy_above_hull_meV_per_atom": 28, "magnetic_order": "none"}, "notes_on_the_results": {"notes": ["No conductivity was calculated, since the Boltzmann equation needs every phonon to be real.", "There are imaginary modes at 2 of the 6 wavevectors that were calculated. The lowest calculated mode is 27i cm⁻¹ at M. It has 71% of its kinetic energy on Ta and 28% on Ti, and moves the atoms mostly perpendicular to c. Ti moves furthest. So the crystal would distort at 0 K, unless zero-point motion prevents it. Heat can make such a structure stable, which harmonic phonons can't show."]}, "run_times": {"this_property": ["Our DFT code, r²SCAN single point, 19 runs (18 atoms, 64 k-points): 15 to 31 s each on 4 vCPUs (AMD EPYC), summing to 7.9 min.", "Our DFT code, r²SCAN single point, 55 runs (36 atoms, 32 k-points): 12 to 25 s each on 16 vCPUs (AMD EPYC), summing to 16 min.", "Our DFT code, r²SCAN DFPT permittivity and Born charges with their ground state (18 atoms, 64 k-points, further k-points of its own for the field's response): 13 s on 16 vCPUs (AMD EPYC).", "phonopy, phonon spectrum and thermal properties from given force constants (18 atoms): 3 s on 4 vCPUs (AMD EPYC).", "phonopy, phonon density of states from given force constants (18 atoms): 2 s on 4 vCPUs (AMD EPYC).", "Together these used 5.0 vCPU-hours."]}}